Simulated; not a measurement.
{"subject": "Segregation of Mg to the coincidence interface of Cu(111) with N-terminated wurtzite AlN(000-1)", "series": ["Guests at the coincidence interface of Cu(111) with N-terminated wurtzite AlN(000-1), in which the guest changes", "Mg at the interfaces of Cu (fcc), in which the other material or the faces that meet changes"], "method": "Plane-wave PAW r²SCAN, at a cutoff of 510 eV, with no spin–orbit coupling, zero-point energy or entropy. The periodic cell has 160 sites and one guest for every 0.72 nm² of the interface, 9.1 Å from its images. Its size is fixed, and its second interface, whose atoms are held, is 14.5 Å away across the Cu. The learned potential PET-MAD proposed forms at the interface from 24 starts. r²SCAN relaxed 6 of those forms, mostly the likeliest to be lowest. The perfect crystal, in a cell of 108 sites, was searched likewise. The starts had the guest both on sites and in holes, and an atom that it replaces goes to the perfect crystal. A guest beside a vacancy wasn't tried, and a large one may lie lower there. Nor was it tried on the sites of the AlN or inside that, where it may lie lower. Relaxations ran to 0.015 eV/Å, looser than the program's default, on 6 k-points with a Gaussian smearing of 0.25 eV. Each energy is a single point on 34 k-points, at a smearing of 0.15 eV, with a search for lower electronic states, extrapolated to no smearing. In those the program solves a few k-points and interpolates to the rest, which isn't its default, and the search's trials take a coarser mesh. The other cells' meshes are about as dense. The other methods are such single points on r²SCAN's lowest structures, scaled to their own volume of Cu: PBEsol (480 eV, lengths × 0.9964) and RPBE (480 eV, lengths × 1.0269). Neighbours are an element's atoms up to 1.25 times as far as its nearest. A segregation energy is a form's energy less that of the guest's lowest form in the perfect crystal, so a negative one means that the interface binds it. Whether the guest would dissolve or precipitate isn't tested.", "known_errors": "In our tests on 6 cases at interfaces, twice the area moved the lowest segregation energy by 0.04 eV on average (8% of the mean size, and at most 0.11 eV), and the change in the work of separation by 0.07 eV on average (8% of the mean size, and at most 0.18 eV). Harder searches on other potentials found a form over 0.05 eV lower, in the bulk or at the interface, in none of 20 random cases, and on the faces in 4 of 20. None of those tests had a compound wire or SiO2. ", "lab_check": "Too few measurements could be compared to pass or fail our segregation energies at interfaces. Against the only one, a loosely measured enthalpy at Al's interface with Al₂O₃, r²SCAN bound the guest too weakly, by 57% of the measured size.", "clean_interface": {"method": "r²SCAN", "surface_cells_of_wire_and_partner": [13, 9], "angle_between_their_shortest_lattice_vectors_deg": 13.9, "wire_strain_percent": 0, "partner_principal_strains_percent": [-2.2, -2.2], "wire_thickness_A": 14.5, "partner_thickness_A": 10.3, "wire_atoms_in_a_full_layer": 13, "wire_atoms_added_at_the_interface": -3, "wires_outer_layers": [{"atoms": 10, "spacing_from_the_partners_first_layer_A": 1.85}], "pairs_across_the_interface": {"Cu-Al": {"shortest_A": 2.76, "within_3.04_A": {"pairs_per_nm2": 25.0, "mean_A": 2.9}}, "Cu-N": {"shortest_A": 1.92, "within_2.44_A": {"pairs_per_nm2": 16.7, "mean_A": 2.06}}}, "work_of_separation_J_m2": 4.02, "parted_face": "The faces keep the interface's own arrangement or number of atoms, so they aren't both perfect.", "work_of_adhesion_against_a_perfect_face_J_m2": 3.29, "work_of_parting_one_layer_within_the_wire_J_m2": 3.4, "found_by": "learned potentials' searches over translations and the number of the wire's atoms, with the lowest forms relaxed in r²SCAN. The orientation and termination were chosen, and the interface was kept sharp."}, "in_the_perfect_crystal": [{"form": "in place of Cu", "r²SCAN": {"site_without_the_guest": {"neighbours": "12 Cu at a mean 2.53 Å", "Voronoi_volume_A3": 11.4}, "guest_to_neighbours_A": {"Cu": [2.58, 2.58, 2.58, 2.58, 2.58, 2.58, 2.58, 2.58, 2.58, 2.58, 2.58, 2.58]}, "guest_Voronoi_volume_A3": 12.2, "largest_move_of_the_host_A": 0.06, "guest_Bader_charge_e": 1.59}}], "at_the_interface": [{"form": "in place of Cu, 0.8 Å from the plane", "such_places_per_nm2": 1.39, "r²SCAN": {"site_without_the_guest": {"neighbours": "3 N at a mean 2.41 Å, 6 Cu at a mean 2.50 Å and 3 Al at a mean 2.88 Å", "Voronoi_volume_A3": 13.0}, "guest_to_neighbours_A": {"N": [2.2, 2.2, 2.2], "Cu": [2.56, 2.56, 2.56, 2.79, 2.79, 2.79], "Al": [2.73, 2.73, 2.73]}, "guest_Voronoi_volume_A3": 13.2, "largest_move_of_the_host_A": 0.11, "guest_Bader_charge_e": 1.66, "segregation_energy_eV": -1.91}}, {"form": "in place of Cu, 0.6 Å from the plane", "such_places_per_nm2": 4.17, "r²SCAN": {"site_without_the_guest": {"neighbours": "1 N at a mean 1.98 Å and 7 Cu at a mean 2.54 Å", "Voronoi_volume_A3": 12.8}, "guest_off_that_site_A": 0.84, "guest_to_neighbours_A": {"N": [2.1, 2.26, 2.31], "Cu": [2.52, 2.58, 2.62, 2.63, 2.88, 3.01], "Al": [2.68, 2.74, 2.84]}, "guest_Voronoi_volume_A3": 13.2, "largest_move_of_the_host_A": 0.4, "guest_Bader_charge_e": 1.66, "segregation_energy_eV": -1.54}}, {"form": "in place of Cu, 1.0 Å from the plane (the roomiest site)", "such_places_per_nm2": 4.17, "r²SCAN": {"site_without_the_guest": {"neighbours": "1 N at a mean 1.92 Å and 7 Cu at a mean 2.64 Å", "Voronoi_volume_A3": 14.1}, "guest_to_neighbours_A": {"N": [1.95], "Cu": [2.5, 2.58, 2.67, 2.89, 2.91, 2.97, 2.97]}, "guest_Voronoi_volume_A3": 15.5, "largest_move_of_the_host_A": 0.19, "guest_Bader_charge_e": 1.62, "segregation_energy_eV": -1.36}}, {"form": "interstitial, 0.5 Å from the plane", "such_places_per_nm2": 1.39, "r²SCAN": {"nearest_site_of_the_clean_cell_A": 1.63, "guest_to_neighbours_A": {"N": [2.22, 2.22, 2.22], "Cu": [2.51, 2.51, 2.51, 2.81, 2.82, 2.82, 2.9, 2.9, 2.91], "Al": [2.74, 2.74, 2.74]}, "guest_Voronoi_volume_A3": 11.9, "largest_move_of_the_host_A": 1.16, "guest_Bader_charge_e": 1.66, "segregation_energy_eV": -1.35}}, {"form": "interstitial, 0.6 Å from the plane", "such_places_per_nm2": 4.17, "r²SCAN": {"nearest_site_of_the_clean_cell_A": 1.63, "guest_to_neighbours_A": {"N": [2.14, 2.2, 2.39], "Cu": [2.48, 2.5, 2.62, 2.68, 2.73, 2.85, 2.85, 3.0], "Al": [2.65, 2.79, 2.87]}, "guest_Voronoi_volume_A3": 12.4, "largest_move_of_the_host_A": 0.9, "guest_Bader_charge_e": 1.66, "segregation_energy_eV": -1.34}}, {"form": "off its site, 0.8 Å from the plane, with one Cu site (the tightest) left empty 2.2 Å away", "such_places_per_nm2": 1.39, "r²SCAN": {"site_without_the_guest": {"neighbours": "12 Cu at a mean 2.52 Å", "Voronoi_volume_A3": 11.3}, "guest_off_that_site_A": 2.16, "guest_to_neighbours_A": {"N": [2.32, 2.33, 2.33], "Cu": [2.69, 2.69, 2.7, 3.3, 3.31, 3.31, 3.33, 3.34, 3.34], "Al": [2.86, 2.86, 2.86]}, "guest_Voronoi_volume_A3": 17.0, "largest_move_of_the_host_A": 1.19, "guest_Bader_charge_e": 1.66, "segregation_energy_eV": -0.96}}], "lowest_form": {"segregation_energy_eV": {"r²SCAN": -1.91, "RPBE": -1.58}, "agreement": "The methods agree on the sign. In r²SCAN and RPBE the interface binds the guest. They span 0.33 eV, or 17% of the largest."}, "cohesion": {"method": "The cell is parted between its two materials by 13 Å of vacuum, with a dipole correction, and relaxed. The change in the work of separation is the guest's energy on the faces less that in its lowest form at the interface (Rice and Wang's measure), so a positive one strengthens it and a negative one embrittles it. This is ideal brittle parting, with no plasticity, and it matters only as far as the guest gathers there. r²SCAN relaxed 6 of the potential's forms on the faces. Some places that would also draw an added Cu atom out of the perfect crystal aren't counted for an added guest. The two materials stay joined at the cell's second interface.", "lab_check": "This sort missed its lab check, of the sign of a guest's effect on adhesion. With the guest in the lowest form that counted on either face, r²SCAN (in some cases r²SCAN+rVV10) had the right sign in 12 of 13 cases where it lowers a measured adhesion, and in 6 of 11 where it raises one (3 of 11 before we found values on oxides' faces unsound, and stopped counting them). With the guest kept on the wire's face those were 9 of 13 and 9 of 11. Most of the measurements are loose, and a bare face can be far more reactive than a real one.", "doubts": ["Some of these results are doubtful; see the notes after them."], "with_the_guest_on_the_face_of_the_wire": {"form": "in place of Cu, 0.9 Å beneath the outermost plane of the face of Cu, though open to the vacuum", "r²SCAN": {"site_without_the_guest": {"neighbours": "11 Cu at a mean 2.66 Å", "Voronoi_volume_A3": 16.2}, "guest_off_that_site_A": 0.86, "guest_to_neighbours_A": {"Cu": [2.69, 2.75, 2.77, 2.78, 2.79, 2.83, 2.84, 2.85, 2.89, 2.94, 3.1]}, "largest_move_of_the_host_A": 0.31, "guest_Bader_charge_e": 1.55, "change_in_work_function_eV": 0.02, "segregation_energy_eV": -1.07}}, "with_the_guest_on_the_face_of_the_other_material": {"form": "1.2 Å beyond the outermost plane of the face of AlN, with one Cu site left empty on the other face", "r²SCAN": {"site_without_the_guest": {"neighbours": "7 Cu at a mean 2.54 Å"}, "guest_to_neighbours_A": {"N": [2.04, 2.05, 2.07], "Al": [2.58, 2.59, 2.59]}, "largest_move_of_the_host_A": 0.56, "guest_Bader_charge_e": 1.68, "change_in_work_function_eV": -1.65}}, "notes_on_the_results": {"doubts": ["Relaxed again without the guest, the host of the form on the Cu ends in another form, 0.58 eV below the clean parted cell in r²SCAN. The guest's energies there count from that host. If it takes that form only once the guest has gone, they're too high by as much.", "Relaxed again without the guest, the host of the form on the AlN ends in another form, 0.58 eV below the clean parted cell in r²SCAN. The guest's energies there count from that host. If it takes that form only once the guest has gone, they're too high by as much.", "In r²SCAN, PBEsol and RPBE, on the faces, the cell without the guest is magnetic, and the guest can change its moments.", "The clean Cu parts more easily within itself, so this isn't where the joint would break, and its own atoms may also gain by staying on the other face.", "So its faces are metastable, and the value of a guest that disturbs them is unsure by up to about 1.5 eV."]}}, "structure": {"about": "The lowest form at the interface, relaxed in r²SCAN, in Å, from the guest outwards. The interface is normal to z.", "cell": [[8.849, 2.19, 0.0], [-6.321, 6.569, 0.0], [0.0, 0.0, 24.717]], "atoms": "Mg 0.00 0.00 0.00; N 0.45 -1.65 1.38; N -1.65 0.43 1.38; N 1.20 1.22 1.38; Cu 1.30 2.17 -0.41; Cu -2.53 0.03 -0.41; Cu 1.23 -2.21 -0.41; Al -1.26 -1.27 2.06; Al 1.73 -0.46 2.06; Al -0.47 1.73 2.06; Cu 1.28 0.69 -2.38; Cu -1.24 0.76 -2.39; Cu -0.04 -1.46 -2.38; Cu 3.62 -0.89 -0.43; Cu -2.58 -2.69 -0.43; Cu -1.04 3.58 -0.43; Cu 0.05 2.90 -2.45; Cu 2.49 -1.50 -2.45; Cu -2.55 -1.41 -2.45; N -2.52 -2.45 1.48; N 3.38 -0.96 1.48; N -0.86 3.41 1.48; Al 0.85 -3.39 2.03; Al -3.36 0.96 2.03; Al 2.51 2.43 2.03; N -1.25 -1.22 3.95; N 1.69 -0.47 3.95; N -0.43 1.70 3.95; Cu -3.73 2.31 -0.42; Cu 3.79 0.68 -2.41; Cu -2.49 2.94 -2.41; Cu -1.31 -3.63 -2.41; Cu 2.55 2.89 -2.42; Cu -3.79 0.75 -2.42; Cu 1.23 -3.66 -2.42; Cu 1.25 -0.74 -4.48; Cu 0.00 1.45 -4.48; Cu -1.27 -0.72 -4.48; N -3.79 2.67 1.49; N -4.64 -0.24 1.49; Al 0.43 -1.70 4.56; Al -1.69 0.48 4.56; Al 1.26 1.23 4.56; Cu -4.98 -0.12 -0.42; Al 3.78 -2.66 2.03; Al 4.65 0.25 2.03; N 0.84 -3.39 3.94; N -3.36 0.97 3.94; N 2.52 2.43 3.94; Cu 2.52 1.45 -4.48; Cu -0.01 -2.92 -4.48; Cu -2.53 1.46 -4.48; Al -2.52 -2.44 4.55; Al 3.38 -0.96 4.55; Al -0.85 3.41 4.55; Cu 5.05 -1.46 -2.39; Cu 3.78 -0.74 -4.48; Cu -1.26 3.65 -4.48; Cu -2.54 -2.91 -4.48; Cu 1.27 3.66 -4.50; Cu 2.53 -2.94 -4.50; Cu -3.81 -0.73 -4.49; N 3.79 -2.67 3.95; N 4.64 0.25 3.95; Al -3.79 2.68 4.54; Al -4.64 -0.24 4.54; Cu 0.00 0.00 -6.53; N 0.43 -1.70 6.46; N -1.68 0.49 6.46; N 1.26 1.22 6.46; Cu -6.46 2.18 -0.42; Cu -5.06 1.46 -4.49; Cu 1.27 -2.18 -6.54; Cu 1.26 2.19 -6.54; Cu -2.53 0.00 -6.54; Cu 2.53 0.00 -6.54; Cu -1.27 -2.19 -6.54; Cu -1.27 2.19 -6.54; N -6.74 1.96 1.49; Al -1.26 -1.22 7.07; Al 1.69 -0.48 7.07; Al -0.42 1.71 7.07; Al 6.74 -1.96 2.03; N -2.52 -2.43 6.46; N 3.37 -0.96 6.46; N -0.85 3.41 6.46; Cu -3.79 2.19 -6.55; Cu 3.80 -2.19 -6.55; Al 0.84 -3.40 7.07; Al -3.37 0.98 7.07; Al 2.53 2.44 7.07; N -4.63 -0.24 6.46; N -3.79 2.68 6.46; N 6.74 -1.95 3.95; Cu 5.05 0.00 -6.55; Cu -5.06 0.00 -6.55; Al -6.74 1.95 4.54; Al 3.79 -2.67 7.05; Al 4.64 0.25 7.05; Cu 0.00 -1.46 -8.59; Cu -1.26 0.73 -8.59; Cu 1.26 0.73 -8.59; Cu 2.53 -1.45 -8.61; Cu -2.52 -1.46 -8.61; Cu -0.01 2.92 -8.61; N -1.26 -1.21 8.97; N 1.69 -0.48 8.97; N -0.42 1.71 8.97; Cu 6.31 -2.18 -6.55; Cu -6.32 2.20 -6.55; Cu 1.26 -3.64 -8.59; Cu -3.79 0.73 -8.59; Cu 2.52 2.92 -8.59; Cu -1.27 -3.65 -8.61; Cu 3.79 0.72 -8.61; Cu -2.52 2.93 -8.61; N -6.74 1.95 6.46; N 0.83 -3.40 8.98; N -3.36 0.99 8.98; N 2.53 2.43 8.98; Al 0.42 -1.69 9.62; Al -1.67 0.50 9.62; Al 1.26 1.21 9.62; Al 6.74 -1.95 7.05; N 3.79 -2.66 8.96; N 4.65 0.25 8.96; Cu 5.06 -1.46 -8.64; Al -2.52 -2.44 9.61; Al 3.38 -0.96 9.61; Al -0.85 3.41 9.61; Al -4.62 -0.24 9.60; Al -3.79 2.70 9.60; Cu -1.26 -0.72 -10.66; Cu 1.26 -0.72 -10.66; Cu 0.00 1.46 -10.66; Cu 0.00 -2.90 -10.64; Cu -2.51 1.45 -10.64; Cu 2.52 1.46 -10.64; Cu -3.79 -0.74 -10.65; Cu 2.54 -2.91 -10.65; Cu 1.26 3.66 -10.65; Cu -2.53 -2.91 -10.70; Cu 3.79 -0.73 -10.70; Cu -1.25 3.65 -10.70; N 6.74 -1.95 8.96; Cu -5.05 1.46 -10.61; Al -6.75 1.94 9.60; Cu 0.00 0.01 11.93; Cu -1.24 -2.18 11.94; Cu 2.52 0.02 11.94; Cu -1.27 2.18 11.94; Cu 1.29 -2.19 12.00; Cu -2.54 -0.01 12.00; Cu 1.26 2.22 12.00; Cu 3.80 -2.21 11.90; Cu -3.79 2.18 12.06; Cu 5.04 0.01 11.90; Cu -5.07 0.01 12.06; Cu 6.34 -2.17 11.90; Cu -6.30 2.20 12.06"}, "notes_on_the_results": {"doubts": ["In PBEsol, at the interface, there's no value. Another form or spin state lies over 0.05 eV below r²SCAN's lowest there, in that method."]}, "run_times": ["relaxations with the learned potential PET-MAD, which propose the guest's sites, 3 runs (108 to 160 atoms): 161 to 379 s each on 16 vCPUs (AMD EPYC).", "r²SCAN relaxation, 15 runs (108 to 161 atoms): 95 to 1,132 s each on 8 vCPUs (AMD EPYC, Intel Xeon).", "r²SCAN single point, with a search for lower electronic states, in the DFT code, 2 runs (108 to 160 atoms): 36 to 134 s each on one H200.", "r²SCAN single point, with a search for lower electronic states, in the DFT code, 8 runs (108 to 161 atoms): 680 to 2,128 s each on 16 vCPUs (AMD EPYC, AMD EPYC 9755, Intel Xeon, Intel Xeon 6975P-C).", "PBEsol stresses of the perfect crystal, for its lattice, in the DFT code (1 atoms): 4 s on 16 vCPUs (AMD EPYC).", "PBEsol single point, with a search for lower electronic states, in the DFT code, 2 runs (108 to 160 atoms): 350 to 641 s each on 16 vCPUs (AMD EPYC 9755, Intel Xeon).", "PBEsol single point, with a search for lower electronic states, in the DFT code, 3 runs (108 to 160 atoms): 22 to 120 s each on one H200.", "RPBE stresses of the perfect crystal, for its lattice, in the DFT code (1 atoms): 5 s on 16 vCPUs (AMD EPYC).", "RPBE single point, with a search for lower electronic states, in the DFT code, 2 runs (108 to 160 atoms): 466 to 801 s each on 16 vCPUs (Intel Xeon).", "RPBE single point, with a search for lower electronic states, in the DFT code, 5 runs (108 to 160 atoms): 30 to 113 s each on one H100.", "RPBE single point, with a search for lower electronic states, in the DFT code, 2 runs (160 atoms): 37 to 138 s each on one H200.", "r²SCAN relaxation (160 atoms): 32 s on one H200.", "r²SCAN relaxation, 6 runs (160 to 161 atoms): 859 to 2,460 s each on 16 vCPUs (AMD EPYC, Intel Xeon, Intel Xeon 6975P-C).", "r²SCAN relaxation, 4 runs (160 to 161 atoms): 32 to 47 s each on one H100.", "r²SCAN single point, with a search for lower electronic states, in the DFT code, 5 runs (160 to 161 atoms): 123 to 144 s each on one H100.", "PBEsol single point, with a search for lower electronic states, in the DFT code, 4 runs (160 atoms): 85 to 103 s each on one H100."]}